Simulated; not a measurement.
{"formula": "Sr3Zn2Ga9", "space_group": "Immm", "property": "relaxed structure and formation energy", "method": {"name": "r²SCAN", "program": "dft", "known_error": "On alloys and other crystals with few anions or none in our tests, it missed measured formation enthalpies by 0.05 eV per atom and volumes by 1.5% on average. Its competing phases and elements may have used any of our builds. Put on one zero, their energies agreed within 0.13 meV per atom in nine of ten, but about one magnetic run in fifty ended in another state."}, "notes": ["A learned potential took the relaxation's first steps, and DFT finished it. No distortion of lower symmetry was looked for, except any that an order of spins or orbitals brings, so the crystal may be unstable against one.", "The hull is built from a list of measured and predicted phases of these elements, in the same method. Most of those were relaxed by a learned potential and then loosely by DFT, which in a few left the potential's cell as it was.", "The states at the Fermi level are averaged over about 0.1 eV.", "A label such as Sr1 counts that element's sites, in the structure's order.", "The formation energy is relative to fcc Sr (ferromagnetic in r²SCAN, unlike the real metal; the moments lower that metal by about 8 meV per Sr atom), hcp Zn and α-Ga.", "Our list of phases has no other structure of this formula, so none was compared."], "structure": {"cell": {"a": 4.435, "b": 9.931, "c": 13.15}, "sites": [["Sr", "2a", 0, 0, 0], ["Sr", "4i", 0, 0, 0.3112], ["Zn", "4h", 0, 0.2107, 0.5], ["Ga", "2d", 0.5, 0, 0.5], ["Ga", "8l", 0, 0.2751, 0.1462], ["Ga", "8l", 0, 0.367, 0.3403]], "relaxed_in": "r²SCAN", "before_relaxation": {"source": "a calculated one from the Alexandria database", "space_group": "Immm", "cell": {"a": 4.485, "b": 10.149, "c": 13.169}, "sites": [["Sr", "2a", 0, 0, 0], ["Sr", "4i", 0, 0, 0.3121], ["Zn", "4h", 0, 0.207, 0.5], ["Ga", "2d", 0.5, 0, 0.5], ["Ga", "8l", 0, 0.2735, 0.144], ["Ga", "8l", 0, 0.3677, 0.3394]]}}, "values": {"formation_energy_eV_per_atom": -0.389, "energy_above_hull_meV_per_atom": 85, "cohesive_energy_eV_per_atom": 2.81, "band_gap_eV": 0.0, "states_at_fermi_level_per_eV_per_atom": 0.31, "unenhanced_sommerfeld_coefficient_mJ_per_K2_per_mol_of_atoms": 0.74, "density_g_per_cm3": 5.86, "volume_Å3_per_atom": 20.68, "magnetic_order": "none", "dimensions_of_bonding": 3, "is_polar": false, "nearest_neighbours_Å": {"Zn–Ga": 2.61, "Ga–Ga": 2.63, "Sr–Ga": 3.2}, "neighbours": {"Sr1": "12 Ga (8 at 3.33 and 4 at 3.34 Å) and 4 Zn at 3.63 Å", "Sr2": "12 Ga at 3.20 to 3.49 Å and 2 Zn at 3.25 Å", "Zn": "8 Ga (2 at 2.61, 4 at 2.94 and 2 at 3.05 Å, the nearest two 107° apart) and 4 Sr (2 at 3.25 and 2 at 3.63 Å)", "Ga1": "4 Ga at 2.95 Å, 4 Zn at 3.05 Å and 4 Sr at 3.33 Å [cuboctahedron]", "Ga2": "4 Ga (2 at 2.63, 1 at 2.71 and 1 at 2.95 Å), 2 Zn at 2.94 Å and 4 Sr (2 at 3.20, 1 at 3.34 and 1 at 3.49 Å)", "Ga3": "1 Zn at 2.61 Å, 4 Ga (2 at 2.63, 1 at 2.64 and 1 at 2.71 Å) and 4 Sr (2 at 3.26 and 2 at 3.33 Å)"}, "lowest_mixture_of_other_formulas": [{"formula": "Sr2ZnGa7", "space_group": "P-4m2", "share_of_atoms": 0.714, "formation_energy_eV_per_atom": -0.468, "structure_is_from": "Alexandria"}, {"formula": "SrZn2Ga2", "space_group": "I4/mmm", "share_of_atoms": 0.179, "formation_energy_eV_per_atom": -0.419, "structure_is_by_analogy": true}, {"formula": "SrGa2", "space_group": "P6/mmm", "share_of_atoms": 0.107, "formation_energy_eV_per_atom": -0.602, "structure_is_from": "the Materials Project"}], "energy_above_that_mixture_meV_per_atom": 85}, "notes_on_the_results": {"notes": ["No moments survive from a start with parallel spins."]}, "run_times": {"relaxation_and_ground_state": ["The learned potential PET-MAD, first guess at the structure, which DFT may not use (14 atoms): 20 s on 4 vCPUs (AMD EPYC).", "r²SCAN single point, 2 runs (14 atoms): 14 s (135 k-points, light settings) and 18 s (45 k-points, spin-polarised) on 4 vCPUs (AMD EPYC).", "r²SCAN single point, 2 runs (14 atoms): 10 s (324 k-points) and 13 s (135 k-points, spin-polarised, light settings) on 16 vCPUs (AMD EPYC).", "r²SCAN relaxation, 2 runs (14 atoms): 10 s (135 k-points, 5 steps) and 12 s (324 k-points, 4 steps) on 16 vCPUs (AMD EPYC).", "r²SCAN single point with band energies (14 atoms, 160 k-points, bands at 148 k-points): 20 s on 16 vCPUs (AMD EPYC).", "Together these used 21 vCPU-minutes."]}}